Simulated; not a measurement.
{"material": "amorphous Si₃N₄ on InAlAs₂", "family": "amorphous insulators on silicon, germanium and other cubic channels", "design": {"channel": "InAlAs2", "host": "Si", "guest": "Si", "share": 0.5, "nitrogen": 1}, "what": "one periodic stack of amorphous Si₃N₄ and InAlAs₂(001), with two interfaces", "formula": "Al24In24As40N116Si81", "method": "A stack is periodic, with two abrupt interfaces on InAlAs₂(001), and has no native oxide, interlayer, hydrogen or fixed charge. Both of the channel's faces end in Al and In. The insulator has just enough extra anions to take the electrons of the faces' cut bonds. The channel is an unstrained, ordered cell of eight atoms, and not a random alloy. The insulator was melted and quenched between the faces by the learned potential PET-MAD, with every mass set to 25 u, under restraints that keep the channel whole, its back bonds free of anions, the anions apart and the film unpolarised. Then r²SCAN relaxed it for up to about eight steps at one k-point, with the channel's inner planes held, and lined up the two sides by the potentials at their atoms. The insulator's edges are medians over 4 cells of the glass alone, which PET-MAD quenched and r²SCAN relaxed. They are from PBE0 with 1/ε∞ of exact exchange, in one snapshot of PET-MAD's zero-point and 300 K vibrations. The channel's edges are HSE06's at r²SCAN's lattice, with the valence edge raised as spin–orbit coupling raises r²SCAN's. The code is our DFT code, but for the channel's lattice and spin–orbit shift and the glass's ε∞, which are VASP's.", "check_against_measurements": {"summary": "This method failed its check, against internal photoemission from one group on 12 channels and photoemission from seven groups on silicon. Between channels, a change in the insulator's conduction edge over the channel's valence edge was 0.68 eV off (root mean square), where 0.5 was allowed and predicting no change gives 0.70. A change of insulator was 0.69 eV off for electrons, against 0.64, and 0.87 for holes, against 0.92. Without silica, both were about twice as far off as predicting no change. Against internal photoemission, the conduction edges of insulators other than silica lay 0.5 eV too low on silicon, on average, and 0.5 eV too high on germanium. Barriers for holes were 0.7 eV too high on average, and Al₂O₃'s and HfO₂'s on silicon 0.9 to 2.3 eV too high. Nine of the alloy channels weren't compared, SiGe among them. The channel's gap, which the barrier for electrons subtracts, is unchecked, as are the density, the permittivity and the bonds.", "properties": {}}, "caveats": ["The potential feels no long-range field, and it sets where the ions near the interface end up, and so the interface's dipole. Melting eight pairs again in r²SCAN moved their mean barriers by up to 0.7 eV, and the standard errors leave that out.", "A stack has a gap if r²SCAN gives it over 0.3 eV at its one k-point. The others are averaged in, and the mean is unsound if they are the majority.", "By our own rule, a cell is partly crystallised if its cations' strongest Bragg peak is over half a perfect crystal's. Glassy ones have 0.15 to 0.4 of it, and some lie between.", "The hybrid's gaps of these glasses can miss those of real films by about 2 eV either way. Silica's is 9.9 eV against a measured 8.9 (Afanas'ev and Stesmans, 2000)."], "this_stack": {"electron_barrier_ev": 1.536, "hole_barrier_ev": 1.758, "r2scan_gap_at_one_k_point_ev": 1.389}, "mean_of_all_stacks": {"electron_barrier_ev": null, "hole_barrier_ev": null, "percent_with_a_gap": 30.0}, "partly_crystallised": false, "strongest_bragg_peak_of_the_cations": 0.12, "mean_atom_of_the_channel_faces": {"bonds_to_insulator_anions": 1.938, "bonds_to_insulator_cations": 0.25, "bonds_along_the_face": 0.0, "share_with_under_four_bonds": 0.125}, "largest_force_left_ev_angstrom": 0.065, "quench_ps": 13.8, "structure_from_learned_potential": {"lattice_angstrom": [[11.771, 0.0, 0.0], [0.0, 11.771, 0.0], [0.0, 0.0, 33.499]], "sites_fractional": [["Al", 0.9907, 0.9842, 0.4347], ["In", 0.2639, 0.2653, 0.4253], ["Al", 0.0465, 0.5317, 0.4431], ["In", 0.2503, 0.7479, 0.4343], ["Al", 0.5014, 0.0233, 0.4552], ["In", 0.7035, 0.2148, 0.4371], ["Al", 0.4911, 0.4599, 0.4475], ["In", 0.7568, 0.7836, 0.4284], ["As", 0.1174, 0.3937, 0.3912], ["As", 0.3921, 0.1142, 0.3953], ["As", 0.1181, 0.8758, 0.3907], ["As", 0.4083, 0.6239, 0.4024], ["As", 0.6108, 0.3745, 0.3933], ["As", 0.8868, 0.1361, 0.3971], ["As", 0.6038, 0.9024, 0.3954], ["As", 0.8922, 0.6261, 0.3982], ["Al", 0.0017, 0.2589, 0.3513], ["In", 0.2533, 0.003, 0.35], ["Al", 0.9991, 0.746, 0.3511], ["In", 0.2644, 0.5135, 0.3512], ["Al", 0.4986, 0.2466, 0.3508], ["In", 0.754, 0.0056, 0.3511], ["Al", 0.5076, 0.7579, 0.3534], ["In", 0.7553, 0.5041, 0.353], ["As", 0.1142, 0.125, 0.3075], ["As", 0.3858, 0.375, 0.3075], ["As", 0.1142, 0.625, 0.3075], ["As", 0.3858, 0.875, 0.3075], ["As", 0.6142, 0.125, 0.3075], ["As", 0.8858, 0.375, 0.3075], ["As", 0.6142, 0.625, 0.3075], ["As", 0.8858, 0.875, 0.3075], ["Al", 0.0, 0.0, 0.2635], ["In", 0.25, 0.25, 0.2635], ["Al", 0.0, 0.5, 0.2635], ["In", 0.25, 0.75, 0.2635], ["Al", 0.5, 0.0, 0.2635], ["In", 0.75, 0.25, 0.2635], ["Al", 0.5, 0.5, 0.2635], ["In", 0.75, 0.75, 0.2635], ["As", 0.1142, 0.375, 0.2196], ["As", 0.3858, 0.125, 0.2196], ["As", 0.1142, 0.875, 0.2196], ["As", 0.3858, 0.625, 0.2196], ["As", 0.6142, 0.375, 0.2196], ["As", 0.8858, 0.125, 0.2196], ["As", 0.6142, 0.875, 0.2196], ["As", 0.8858, 0.625, 0.2196], ["Al", 0.0, 0.25, 0.1757], ["In", 0.25, 0.0, 0.1757], ["Al", 0.0, 0.75, 0.1757], ["In", 0.25, 0.5, 0.1757], ["Al", 0.5, 0.25, 0.1757], ["In", 0.75, 0.0, 0.1757], ["Al", 0.5, 0.75, 0.1757], ["In", 0.75, 0.5, 0.1757], ["As", 0.1142, 0.125, 0.1318], ["As", 0.3858, 0.375, 0.1318], ["As", 0.1142, 0.625, 0.1318], ["As", 0.3858, 0.875, 0.1318], ["As", 0.6142, 0.125, 0.1318], ["As", 0.8858, 0.375, 0.1318], ["As", 0.6142, 0.625, 0.1318], ["As", 0.8858, 0.875, 0.1318], ["Al", 0.0004, 0.999, 0.0932], ["In", 0.2532, 0.2461, 0.0841], ["Al", 0.0069, 0.4942, 0.0842], ["In", 0.2581, 0.7395, 0.0857], ["Al", 0.5087, 0.9927, 0.0873], ["In", 0.7465, 0.2515, 0.0856], ["Al", 0.5067, 0.4918, 0.0882], ["In", 0.7609, 0.7356, 0.0867], ["As", 0.1086, 0.3583, 0.0343], ["As", 0.4105, 0.1266, 0.0449], ["As", 0.0956, 0.8636, 0.0525], ["As", 0.3763, 0.6315, 0.0227], ["As", 0.615, 0.3841, 0.0406], ["As", 0.8971, 0.119, 0.0499], ["As", 0.6206, 0.8495, 0.0405], ["As", 0.895, 0.6172, 0.0397], ["Al", 0.964, 0.2291, 0.9904], ["In", 0.2398, 0.9992, 0.0243], ["Al", 0.9974, 0.7655, 0.9955], ["In", 0.2717, 0.4433, 0.9883], ["Al", 0.506, 0.2704, 0.9907], ["In", 0.7917, 0.9605, 0.0119], ["Al", 0.5714, 0.7014, 0.9867], ["In", 0.7857, 0.4716, 0.9927], ["N", 0.7225, 0.9539, 0.7478], ["Si", 0.3351, 0.1248, 0.7999], ["Si", 0.531, 0.1102, 0.9221], ["Si", 0.4552, 0.7045, 0.9077], ["Si", 0.0731, 0.4752, 0.5308], ["N", 0.3019, 0.9997, 0.6786], ["N", 0.3984, 0.3989, 0.6007], ["N", 0.1188, 0.6858, 0.9719], ["Si", 0.9303, 0.6806, 0.5639], ["N", 0.15, 0.8373, 0.5214], ["Si", 0.4275, 0.516, 0.8518], ["N", 0.4774, 0.598, 0.6636], ["N", 0.1327, 0.3573, 0.8435], ["Si", 0.112, 0.8548, 0.804], ["N", 0.3852, 0.2405, 0.6845], ["Si", 0.4455, 0.9986, 0.5958], ["Si", 0.2968, 0.3547, 0.7015], ["Si", 0.3619, 0.3022, 0.9141], ["N", 0.2176, 0.121, 0.8308], ["N", 0.5518, 0.7784, 0.557], ["N", 0.1297, 0.6506, 0.4648], ["Si", 0.0597, 0.6048, 0.7693], ["Si", 0.9125, 0.1149, 0.5422], ["Si", 0.9907, 0.5246, 0.6342], ["N", 0.0122, 0.9494, 0.8133], ["N", 0.8504, 0.9461, 0.8828], ["Si", 0.0588, 0.6009, 0.9366], ["N", 0.5532, 0.0029, 0.5614], ["N", 0.7976, 0.2212, 0.9037], ["Si", 0.6896, 0.4292, 0.5207], ["Si", 0.0937, 0.0917, 0.6044], ["N", 0.1734, 0.4988, 0.9206], ["N", 0.5979, 0.268, 0.5916], ["N", 0.829, 0.0988, 0.6916], ["N", 0.2882, 0.4677, 0.6732], ["Si", 0.3772, 0.508, 0.6397], ["N", 0.6296, 0.2642, 0.8449], ["Si", 0.8135, 0.8045, 0.6257], ["N", 0.9791, 0.4798, 0.7833], ["Si", 0.6975, 0.9773, 0.5642], ["N", 0.063, 0.6161, 0.5466], ["Si", 0.4884, 0.8992, 0.8284], ["N", 0.8054, 0.2954, 0.6127], ["Si", 0.7847, 0.4839, 0.6842], ["Si", 0.9839, 0.6729, 0.6855], ["Si", 0.3005, 0.9912, 0.9472], ["Si", 0.3324, 0.7679, 0.8409], ["Si", 0.0997, 0.4022, 0.7956], ["Si", 0.3784, 0.8746, 0.6699], ["N", 0.7898, 0.0555, 0.9577], ["N", 0.0574, 0.7094, 0.8078], ["N", 0.5732, 0.409, 0.4923], ["N", 0.6091, 0.0036, 0.8956], ["Si", 0.8075, 0.6306, 0.5015], ["N", 0.6343, 0.902, 0.8258], ["N", 0.7129, 0.9009, 0.6085], ["N", 0.8906, 0.5743, 0.5993], ["N", 0.6924, 0.6972, 0.4815], ["Si", 0.8882, 0.4838, 0.9006], ["Si", 0.7249, 0.2259, 0.569], ["Si", 0.8668, 0.8831, 0.5032], ["N", 0.7342, 0.8934, 0.5242], ["N", 0.2719, 0.1162, 0.7527], ["N", 0.0235, 0.9974, 0.6382], ["N", 0.9794, 0.3659, 0.9021], ["Si", 0.2286, 0.6167, 0.8949], ["N", 0.6026, 0.1961, 0.955], ["N", 0.1941, 0.2458, 0.487], ["N", 0.1793, 0.5178, 0.7802], ["Si", 0.0891, 0.9708, 0.5191], ["N", 0.9928, 0.1754, 0.5808], ["Si", 0.7184, 0.0814, 0.7273], ["Si", 0.4493, 0.26, 0.5853], ["Si", 0.4969, 0.2819, 0.4926], ["N", 0.4584, 0.9061, 0.4849], ["Si", 0.8599, 0.4566, 0.8104], ["N", 0.2142, 0.2721, 0.9125], ["Si", 0.2158, 0.8853, 0.5674], ["Si", 0.8633, 0.955, 0.9339], ["N", 0.2917, 0.5897, 0.6041], ["N", 0.4048, 0.1323, 0.6112], ["N", 0.4123, 0.3854, 0.8729], ["N", 0.0889, 0.6689, 0.8896], ["N", 0.4393, 0.4898, 0.8013], ["N", 0.3396, 0.3909, 0.7473], ["Si", 0.9447, 0.2231, 0.9014], ["Si", 0.7376, 0.3214, 0.8736], ["Si", 0.9787, 0.0738, 0.682], ["N", 0.776, 0.0976, 0.5604], ["Si", 0.4843, 0.2644, 0.8525], ["N", 0.9268, 0.7362, 0.5091], ["Si", 0.2588, 0.7355, 0.9718], ["Si", 0.385, 0.6781, 0.6956], ["Si", 0.3188, 0.5225, 0.7682], ["N", 0.1502, 0.018, 0.5641], ["N", 0.4409, 0.8261, 0.8746], ["Si", 0.8358, 0.235, 0.6713], ["Si", 0.3172, 0.1356, 0.6537], ["N", 0.9431, 0.2122, 0.5011], ["N", 0.8281, 0.3275, 0.8317], ["N", 0.9772, 0.215, 0.6655], ["Si", 0.1638, 0.1428, 0.9322], ["N", 0.6496, 0.5785, 0.9631], ["Si", 0.1446, 0.1915, 0.7409], ["N", 0.7607, 0.304, 0.5281], ["N", 0.2974, 0.7473, 0.6626], ["N", 0.7408, 0.2075, 0.7635], ["N", 0.6918, 0.5809, 0.7073], ["N", 0.9985, 0.152, 0.8593], ["N", 0.5996, 0.1202, 0.7014], ["N", 0.4455, 0.0039, 0.9414], ["N", 0.0885, 0.2585, 0.7812], ["Si", 0.9302, 0.025, 0.8434], ["N", 0.0947, 0.0406, 0.4734], ["N", 0.4283, 0.2389, 0.805], ["N", 0.693, 0.4883, 0.6422], ["N", 0.396, 0.0131, 0.8285], ["N", 0.0453, 0.389, 0.627], ["Si", 0.0081, 0.6496, 0.8493], ["N", 0.7123, 0.72, 0.7793], ["N", 0.8745, 0.9025, 0.454], ["N", 0.6686, 0.4805, 0.5693], ["Si", 0.6352, 0.5398, 0.9164], ["N", 0.2241, 0.0222, 0.9041], ["N", 0.3198, 0.682, 0.9276], ["Si", 0.6693, 0.7634, 0.5268], ["N", 0.4806, 0.8936, 0.6322], ["N", 0.5572, 0.3365, 0.7392], ["Si", 0.7497, 0.1951, 0.9527], ["N", 0.5395, 0.7775, 0.9397], ["N", 0.2205, 0.8742, 0.7566], ["N", 0.9198, 0.7955, 0.6631], ["Si", 0.9018, 0.3657, 0.5095], ["N", 0.3984, 0.3439, 0.9608], ["N", 0.8072, 0.4876, 0.4973], ["Si", 0.6952, 0.8592, 0.7804], ["N", 0.9474, 0.9796, 0.5293], ["Si", 0.5171, 0.9031, 0.9163], ["N", 0.0867, 0.0678, 0.7179], ["N", 0.911, 0.5412, 0.677], ["Si", 0.7452, 0.586, 0.5928], ["Si", 0.6199, 0.6033, 0.6634], ["Si", 0.7053, 0.3385, 0.7456], ["Si", 0.5136, 0.2232, 0.708], ["Si", 0.4718, 0.8952, 0.5335], ["N", 0.9708, 0.3934, 0.5538], ["Si", 0.5894, 0.8183, 0.6075], ["N", 0.0193, 0.439, 0.4849], ["N", 0.8237, 0.2934, 0.9807], ["N", 0.3563, 0.9145, 0.5652], ["N", 0.3397, 0.6452, 0.7423], ["Si", 0.6775, 0.3847, 0.6075], ["N", 0.7907, 0.0783, 0.8303], ["N", 0.4422, 0.1903, 0.8936], ["N", 0.4193, 0.7934, 0.8003], ["Si", 0.2192, 0.9974, 0.7264], ["N", 0.0337, 0.6803, 0.73], ["N", 0.0822, 0.6309, 0.6467], ["N", 0.561, 0.1644, 0.4722], ["N", 0.3802, 0.3549, 0.4663], ["N", 0.7687, 0.6732, 0.5517], ["N", 0.1846, 0.1812, 0.6334], ["Si", 0.3485, 0.7926, 0.7551], ["N", 0.1544, 0.8137, 0.6066], ["Si", 0.4523, 0.3583, 0.7757], ["N", 0.2229, 0.4322, 0.5367], ["Si", 0.0188, 0.854, 0.6258], ["Si", 0.0808, 0.7119, 0.5069], ["N", 0.2192, 0.8583, 0.8412], ["N", 0.9043, 0.8602, 0.9677], ["N", 0.9231, 0.563, 0.9401], ["N", 0.5243, 0.5863, 0.8866], ["N", 0.2802, 0.8734, 0.9751], ["Si", 0.7163, 0.9853, 0.8604], ["N", 0.0193, 0.1638, 0.9414], ["N", 0.3165, 0.6229, 0.8533], ["N", 0.737, 0.4516, 0.8977], ["N", 0.777, 0.3455, 0.6994], ["Si", 0.7486, 0.2076, 0.8135], ["Si", 0.0757, 0.177, 0.4865], ["N", 0.6796, 0.7012, 0.628], ["Si", 0.9566, 0.3127, 0.5947], ["N", 0.9232, 0.8069, 0.5897], ["Si", 0.1065, 0.212, 0.8309], ["Si", 0.2588, 0.0004, 0.8556], ["Si", 0.2933, 0.326, 0.5085], ["N", 0.4339, 0.8148, 0.713], ["N", 0.1635, 0.2961, 0.7044], ["N", 0.7444, 0.4689, 0.7744], ["N", 0.408, 0.2643, 0.535], ["Si", 0.1256, 0.3774, 0.8946], ["N", 0.2381, 0.1021, 0.9726], ["Si", 0.1014, 0.2837, 0.6589], ["Si", 0.2962, 0.4741, 0.5762], ["N", 0.9009, 0.5518, 0.8526], ["Si", 0.2045, 0.6911, 0.6293], ["Si", 0.7111, 0.6014, 0.7567]]}, "structure_after_r2scan": {"lattice_angstrom": [[11.771, 0.0, 0.0], [0.0, 11.771, 0.0], [0.0, 0.0, 33.499]], "sites_fractional": [["Al", 0.9837, 0.9871, 0.4352], ["In", 0.2599, 0.2646, 0.426], ["Al", 0.0411, 0.5348, 0.4442], ["In", 0.2468, 0.7508, 0.4362], ["Al", 0.4929, 0.0276, 0.4563], ["In", 0.6987, 0.2173, 0.4382], ["Al", 0.4849, 0.4624, 0.4478], ["In", 0.753, 0.7849, 0.4285], ["As", 0.1129, 0.3931, 0.3926], ["As", 0.3887, 0.1153, 0.3958], ["As", 0.115, 0.8772, 0.3922], ["As", 0.4038, 0.6258, 0.4034], ["As", 0.6074, 0.3766, 0.3942], ["As", 0.8819, 0.1396, 0.3977], ["As", 0.599, 0.9024, 0.396], ["As", 0.8891, 0.6278, 0.3988], ["Al", 0.0004, 0.2577, 0.3512], ["In", 0.2514, 0.0012, 0.3501], ["Al", 0.9987, 0.7467, 0.3514], ["In", 0.262, 0.5113, 0.3519], ["Al", 0.498, 0.2467, 0.3509], ["In", 0.7519, 0.0041, 0.3516], ["Al", 0.5062, 0.7573, 0.3534], ["In", 0.7544, 0.5032, 0.3531], ["As", 0.1142, 0.125, 0.3075], ["As", 0.3858, 0.375, 0.3075], ["As", 0.1142, 0.625, 0.3075], ["As", 0.3858, 0.875, 0.3075], ["As", 0.6142, 0.125, 0.3075], ["As", 0.8858, 0.375, 0.3075], ["As", 0.6142, 0.625, 0.3075], ["As", 0.8858, 0.875, 0.3075], ["Al", 0.0, 0.0, 0.2635], ["In", 0.25, 0.25, 0.2635], ["Al", 0.0, 0.5, 0.2635], ["In", 0.25, 0.75, 0.2635], ["Al", 0.5, 0.0, 0.2635], ["In", 0.75, 0.25, 0.2635], ["Al", 0.5, 0.5, 0.2635], ["In", 0.75, 0.75, 0.2635], ["As", 0.1142, 0.375, 0.2196], ["As", 0.3858, 0.125, 0.2196], ["As", 0.1142, 0.875, 0.2196], ["As", 0.3858, 0.625, 0.2196], ["As", 0.6142, 0.375, 0.2196], ["As", 0.8858, 0.125, 0.2196], ["As", 0.6142, 0.875, 0.2196], ["As", 0.8858, 0.625, 0.2196], ["Al", 0.0, 0.25, 0.1757], ["In", 0.25, 0.0, 0.1757], ["Al", 0.0, 0.75, 0.1757], ["In", 0.25, 0.5, 0.1757], ["Al", 0.5, 0.25, 0.1757], ["In", 0.75, 0.0, 0.1757], ["Al", 0.5, 0.75, 0.1757], ["In", 0.75, 0.5, 0.1757], ["As", 0.1142, 0.125, 0.1318], ["As", 0.3858, 0.375, 0.1318], ["As", 0.1142, 0.625, 0.1318], ["As", 0.3858, 0.875, 0.1318], ["As", 0.6142, 0.125, 0.1318], ["As", 0.8858, 0.375, 0.1318], ["As", 0.6142, 0.625, 0.1318], ["As", 0.8858, 0.875, 0.1318], ["Al", 0.9983, 0.0011, 0.093], ["In", 0.2507, 0.2486, 0.0838], ["Al", 0.0039, 0.4976, 0.084], ["In", 0.2567, 0.7403, 0.0851], ["Al", 0.5055, 0.9959, 0.0869], ["In", 0.7446, 0.2538, 0.0858], ["Al", 0.519, 0.4813, 0.0924], ["In", 0.7567, 0.7403, 0.0862], ["As", 0.1027, 0.3611, 0.0345], ["As", 0.4086, 0.1326, 0.0446], ["As", 0.094, 0.8657, 0.0528], ["As", 0.3641, 0.641, 0.0195], ["As", 0.6152, 0.3871, 0.0398], ["As", 0.8951, 0.1236, 0.0499], ["As", 0.613, 0.8533, 0.0402], ["As", 0.8928, 0.6239, 0.0397], ["Al", 0.9566, 0.2351, 0.9903], ["In", 0.2364, 0.0055, 0.0246], ["Al", 0.9919, 0.776, 0.9957], ["In", 0.2633, 0.4516, 0.9885], ["Al", 0.4977, 0.2759, 0.9909], ["In", 0.7842, 0.9674, 0.0128], ["Al", 0.5606, 0.7066, 0.9863], ["In", 0.7831, 0.4808, 0.9915], ["N", 0.7047, 0.9626, 0.7475], ["Si", 0.3256, 0.1334, 0.8001], ["Si", 0.5221, 0.1179, 0.9224], ["Si", 0.4455, 0.713, 0.9073], ["Si", 0.0645, 0.4813, 0.5319], ["N", 0.2914, 0.0073, 0.6793], ["N", 0.3883, 0.406, 0.6016], ["N", 0.1088, 0.6947, 0.9713], ["Si", 0.9202, 0.6867, 0.5646], ["N", 0.1392, 0.8431, 0.5226], ["Si", 0.4174, 0.5243, 0.8519], ["N", 0.4657, 0.6025, 0.665], ["N", 0.123, 0.365, 0.8437], ["Si", 0.1019, 0.863, 0.804], ["N", 0.3733, 0.2491, 0.6848], ["Si", 0.4355, 0.0053, 0.5964], ["Si", 0.2844, 0.3628, 0.702], ["Si", 0.353, 0.3104, 0.9146], ["N", 0.2086, 0.1304, 0.831], ["N", 0.5416, 0.7845, 0.5572], ["N", 0.1239, 0.6538, 0.4666], ["Si", 0.0495, 0.6127, 0.7693], ["Si", 0.9024, 0.1209, 0.5425], ["Si", 0.9793, 0.5321, 0.6348], ["N", 0.0019, 0.9576, 0.8134], ["N", 0.841, 0.9554, 0.8833], ["Si", 0.0486, 0.6092, 0.9364], ["N", 0.5428, 0.0083, 0.5618], ["N", 0.789, 0.2287, 0.9042], ["Si", 0.6803, 0.4347, 0.522], ["Si", 0.0827, 0.0987, 0.605], ["N", 0.1645, 0.5077, 0.9208], ["N", 0.5877, 0.274, 0.5933], ["N", 0.8182, 0.1077, 0.6923], ["N", 0.2741, 0.4756, 0.6738], ["Si", 0.3648, 0.514, 0.6405], ["N", 0.6196, 0.271, 0.8453], ["Si", 0.8036, 0.8118, 0.6262], ["N", 0.9689, 0.4884, 0.7835], ["Si", 0.6877, 0.9833, 0.5645], ["N", 0.0538, 0.622, 0.548], ["Si", 0.4782, 0.9079, 0.8287], ["N", 0.7948, 0.3009, 0.6149], ["Si", 0.7739, 0.4918, 0.6854], ["Si", 0.9735, 0.6814, 0.686], ["Si", 0.2904, 0.9996, 0.9471], ["Si", 0.3218, 0.7768, 0.8412], ["Si", 0.0894, 0.4103, 0.7959], ["Si", 0.3678, 0.8821, 0.6703], ["N", 0.7802, 0.0625, 0.9585], ["N", 0.0473, 0.7175, 0.8079], ["N", 0.5658, 0.4127, 0.493], ["N", 0.5998, 0.0111, 0.8959], ["Si", 0.7982, 0.6363, 0.5023], ["N", 0.6242, 0.9107, 0.8259], ["N", 0.7022, 0.9063, 0.6088], ["N", 0.8789, 0.5805, 0.5999], ["N", 0.6846, 0.7029, 0.4818], ["Si", 0.8785, 0.4907, 0.9003], ["Si", 0.7155, 0.2313, 0.5712], ["Si", 0.8578, 0.8889, 0.5038], ["N", 0.7249, 0.8993, 0.5247], ["N", 0.2607, 0.1235, 0.753], ["N", 0.0136, 0.0044, 0.6389], ["N", 0.9704, 0.3738, 0.9023], ["Si", 0.2183, 0.6253, 0.8944], ["N", 0.5944, 0.2037, 0.9552], ["N", 0.186, 0.2499, 0.4878], ["N", 0.169, 0.5259, 0.7806], ["Si", 0.0797, 0.9775, 0.5197], ["N", 0.9811, 0.1816, 0.5817], ["Si", 0.7061, 0.0904, 0.7271], ["Si", 0.4391, 0.2667, 0.5861], ["Si", 0.4891, 0.2854, 0.4935], ["N", 0.4481, 0.9093, 0.4853], ["Si", 0.8494, 0.4643, 0.8105], ["N", 0.2049, 0.2813, 0.9132], ["Si", 0.2055, 0.8924, 0.5681], ["Si", 0.8526, 0.962, 0.9344], ["N", 0.2816, 0.5962, 0.6047], ["N", 0.3948, 0.139, 0.6121], ["N", 0.4019, 0.3941, 0.8734], ["N", 0.0777, 0.6754, 0.8893], ["N", 0.4291, 0.4976, 0.8015], ["N", 0.329, 0.3992, 0.7476], ["Si", 0.9358, 0.2305, 0.9016], ["Si", 0.7286, 0.3273, 0.8737], ["Si", 0.9675, 0.0809, 0.6824], ["N", 0.7662, 0.1036, 0.5614], ["Si", 0.4742, 0.2728, 0.8527], ["N", 0.9176, 0.7403, 0.5101], ["Si", 0.2497, 0.7439, 0.9711], ["Si", 0.3747, 0.6857, 0.6964], ["Si", 0.3083, 0.5303, 0.7687], ["N", 0.1394, 0.0239, 0.5651], ["N", 0.4315, 0.8355, 0.8747], ["Si", 0.8254, 0.2433, 0.6711], ["Si", 0.3061, 0.143, 0.6543], ["N", 0.9338, 0.2191, 0.5021], ["N", 0.8172, 0.335, 0.8315], ["N", 0.9669, 0.2217, 0.6657], ["Si", 0.1551, 0.1516, 0.9326], ["N", 0.6406, 0.5847, 0.9632], ["Si", 0.1333, 0.1986, 0.7414], ["N", 0.7525, 0.3112, 0.5311], ["N", 0.2874, 0.7544, 0.6632], ["N", 0.7281, 0.2136, 0.7635], ["N", 0.6809, 0.5906, 0.708], ["N", 0.9889, 0.1597, 0.8595], ["N", 0.5891, 0.1307, 0.7006], ["N", 0.4359, 0.0121, 0.9418], ["N", 0.0777, 0.2666, 0.7815], ["Si", 0.9201, 0.0335, 0.8435], ["N", 0.0849, 0.0468, 0.4742], ["N", 0.4183, 0.248, 0.8052], ["N", 0.6789, 0.4918, 0.6442], ["N", 0.3858, 0.0218, 0.8285], ["N", 0.0344, 0.3964, 0.6284], ["Si", 0.9966, 0.6577, 0.8491], ["N", 0.7028, 0.7276, 0.7802], ["N", 0.868, 0.9055, 0.4547], ["N", 0.6567, 0.4877, 0.5706], ["Si", 0.6248, 0.5463, 0.9164], ["N", 0.2156, 0.0324, 0.9041], ["N", 0.3098, 0.6916, 0.9265], ["Si", 0.6588, 0.7695, 0.5267], ["N", 0.4707, 0.9003, 0.6328], ["N", 0.5469, 0.3448, 0.739], ["Si", 0.7414, 0.2025, 0.9531], ["N", 0.53, 0.7852, 0.9397], ["N", 0.2097, 0.882, 0.7572], ["N", 0.9086, 0.8036, 0.6638], ["Si", 0.8934, 0.3718, 0.511], ["N", 0.3906, 0.3514, 0.9614], ["N", 0.7988, 0.4933, 0.4993], ["Si", 0.6832, 0.8668, 0.7803], ["N", 0.9378, 0.9856, 0.53], ["Si", 0.507, 0.9111, 0.9168], ["N", 0.0756, 0.0748, 0.7185], ["N", 0.8992, 0.5509, 0.6777], ["Si", 0.7339, 0.5941, 0.5929], ["Si", 0.6082, 0.609, 0.664], ["Si", 0.6951, 0.3457, 0.7458], ["Si", 0.503, 0.2337, 0.7072], ["Si", 0.4615, 0.9012, 0.534], ["N", 0.9628, 0.3994, 0.5552], ["Si", 0.5786, 0.8242, 0.6076], ["N", 0.0099, 0.4443, 0.4863], ["N", 0.8164, 0.2995, 0.9816], ["N", 0.3461, 0.9213, 0.5659], ["N", 0.3299, 0.6535, 0.7433], ["Si", 0.666, 0.3921, 0.6085], ["N", 0.7805, 0.0861, 0.8305], ["N", 0.4337, 0.1992, 0.8941], ["N", 0.4093, 0.8023, 0.8007], ["Si", 0.2081, 0.0049, 0.7269], ["N", 0.0246, 0.6901, 0.7303], ["N", 0.0716, 0.6382, 0.6473], ["N", 0.5535, 0.1679, 0.4735], ["N", 0.3729, 0.3589, 0.4669], ["N", 0.7577, 0.6798, 0.5522], ["N", 0.1737, 0.1877, 0.6341], ["Si", 0.3385, 0.8007, 0.7556], ["N", 0.1448, 0.8213, 0.6077], ["Si", 0.4419, 0.3668, 0.7757], ["N", 0.2143, 0.4383, 0.5369], ["Si", 0.0084, 0.8616, 0.6259], ["Si", 0.0719, 0.7164, 0.5079], ["N", 0.2082, 0.8667, 0.8416], ["N", 0.8957, 0.8687, 0.9685], ["N", 0.9134, 0.569, 0.9403], ["N", 0.5144, 0.5946, 0.8864], ["N", 0.2693, 0.882, 0.9747], ["Si", 0.7066, 0.9931, 0.8607], ["N", 0.0107, 0.1719, 0.9415], ["N", 0.3061, 0.6314, 0.8527], ["N", 0.7273, 0.4575, 0.898], ["N", 0.7694, 0.3531, 0.7004], ["Si", 0.7377, 0.2146, 0.8134], ["Si", 0.0656, 0.1842, 0.4861], ["N", 0.6679, 0.7061, 0.6283], ["Si", 0.9471, 0.319, 0.596], ["N", 0.9129, 0.8129, 0.5903], ["Si", 0.0965, 0.2198, 0.831], ["Si", 0.2483, 0.0092, 0.8555], ["Si", 0.2847, 0.3314, 0.5089], ["N", 0.4231, 0.8228, 0.7134], ["N", 0.152, 0.3029, 0.7052], ["N", 0.734, 0.4763, 0.7746], ["N", 0.3991, 0.2705, 0.5359], ["Si", 0.1165, 0.3858, 0.8948], ["N", 0.2279, 0.1098, 0.9732], ["Si", 0.0912, 0.2905, 0.6596], ["Si", 0.2878, 0.4819, 0.5762], ["N", 0.8889, 0.5597, 0.8525], ["Si", 0.1943, 0.6979, 0.6299], ["Si", 0.6995, 0.609, 0.7573]]}, "definitions": "The barrier for holes is the channel's valence edge less the insulator's, and that for electrons is the insulator's conduction edge less the channel's. By our own rule, the glass's valence edge passes over one filled level for every 20 anions, which in oxides usually puts it 0.2 to 0.7 eV under the highest, and with nitrogen can put it further. Its conduction edge passes over up to as many empty levels that are spread over fewer than ten atoms.", "notes_on_the_results": {"why_null": "Most of this design's stacks have no gap, so charge can cross their interfaces and pin the line-up. The mean barriers are left null, as are those of each stack with no gap."}, "run_times": ["r²SCAN and HSE06 on the channel's crystal in our DFT code (8 atoms): 322 s on 16 vCPUs (Intel Xeon).", "melt, quench and vibrations of the glass with PET-MAD, 6 runs (133 atoms): 1,193 to 2,616 s each on 4 vCPUs (AMD EPYC, Intel Xeon).", "r²SCAN relaxation of the glass in our DFT code, 4 runs (133 atoms): 79 to 290 s each on 16 vCPUs (AMD EPYC, Intel Xeon).", "levels of the glass in our DFT code, once with HSE06 and twice with dielectric-dependent PBE0, 4 runs (133 atoms): 159 to 554 s each on 16 vCPUs (AMD EPYC).", "r²SCAN relaxation of the glass in our DFT code, with no result, 2 runs: 426 to 489 s each on 16 vCPUs (AMD EPYC, Intel Xeon).", "melt and quench of the insulator on the channel with PET-MAD, 10 runs (285 atoms): 745 to 1,672 s each on 16 vCPUs (AMD EPYC, Intel Xeon).", "r²SCAN relaxation of the stack in our DFT code, 10 runs (285 atoms): 226 to 497 s each on 16 vCPUs (AMD EPYC, Intel Xeon)."]}